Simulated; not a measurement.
{"formula": "Sc5Ga", "space_group": "Cm", "property": "magnetic ground state among collinear orders", "method": {"name": "r²SCAN", "program": "dft", "known_error": "On metals with no moment on V to Ni or in an f shell in our tests, it told rightly whether a magnet has a net moment or is an antiferromagnet in 4 of 7, gave moments to 7 of 18 that have no magnetic order, and made weak magnets' moments several times too large. Its competing phases and elements may have used any of our builds. Put on one zero, their energies agreed within 0.13 meV per atom in nine of ten, but about one magnetic run in fifty ended in another state."}, "notes": ["The moments are spins alone, and a site's is that within a sphere whose radius is about 0.4 of its atom's shortest bond.", "A label such as Sc1 counts that element's sites, in the structure's order.", "r²SCAN can give a metal moments that are too large, or that the real one lacks, and can choose the wrong order."], "caution": "Some of these results are doubtful; see the notes after them.", "values": {"magnetic_order": "antiferromagnetic", "kind_of_order_is_decided_in_this_method": true, "net_moment_μB_per_formula_unit": 0.0, "site_moments_μB": {"Sc1": [0.38, -0.38], "Sc2": [0.14, -0.14], "Sc4": [0.14, -0.14], "Sc5": [0.19, -0.19], "Ga": [0.04, -0.04]}, "list_of_orders": [{"order": "spins opposed in all of the Sc1–Sc2 pairs at 3.03 Å, all of the Sc1–Sc5 pairs at 4.85 Å and all at 5.01 Å", "energy_meV_per_magnetic_atom": -8.5}, {"order": "spins opposed in none of the Sc1–Sc3 pairs at 3.11 Å and all of the Sc3–Sc4 pairs at 5.00 Å", "energy_meV_per_magnetic_atom": -6.2}, {"order": "parallel spins", "energy_meV_per_magnetic_atom": 0}]}, "structure": {"cell": {"a": 11.614, "b": 3.302, "c": 8.387, "beta": 121.24}, "sites": [["Sc", "2a", 0, 0, 0], ["Sc", "2a", 0.0312, 0, 0.3784], ["Sc", "2a", 0.2655, 0, 0.977], ["Sc", "2a", 0.4674, 0, 0.6661], ["Sc", "2a", 0.7443, 0, 0.3072], ["Ga", "2a", 0.7459, 0, 0.6638]], "relaxed_in": "r²SCAN", "starting_structure": "a calculated one from the Alexandria database"}, "ground_state": {"method": "r²SCAN", "program": "dft", "energy_above_hull_meV_per_atom": 86}, "notes_on_the_results": {"notes": ["By their coarse meshes of k-points, the list's energies can be several meV off.", "Another structure of this formula, one from Alexandria in space group Cmmm, lies 5 meV per atom below the crystal.", "Spins are parallel out to 3.30 Å, and opposed in all of the Sc1–Sc5 pairs at 4.84 Å and in all at 4.97 Å. The spins form alternating (1 0 −1) layers, 4.1 Å apart.", "This is the lowest state found from 12 collinear starts. The list's distances and energies, per magnetic atom, are from rougher runs with fewer k-points, on the structure relaxed from parallel spins. The order that ends lowest has all of Sc1–Sc5 at 4.85 Å and all at 5.01 Å opposed. With the two compared states relaxed and with the full k-points, this state lies 12.2 meV per magnetic atom below parallel spins. The list leaves out further states, from +10.9 up. The atoms that count as magnetic here are 2/5 of the Sc."]}}